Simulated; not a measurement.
{"formula": "Am3SbO7", "space_group": "P-1", "property": "magnetic ground state among collinear orders", "method": {"name": "r²SCAN", "program": "dft", "known_error": "On compounds of Ce, Yb and the actinides in our tests, it told rightly whether a magnet has a net moment or is an antiferromagnet in 29 of 41, and gave moments to 30 of 43 that have no magnetic order."}, "notes": ["The moments are spins alone, and a site's is that within a sphere whose radius is about 0.4 of its atom's shortest bond.", "A label such as Am1 counts that element's sites, in the structure's order.", "The values with spin–orbit coupling rest on a further run, with no atom moved and the spins started along c. All the others leave it out.", "Nearly all the compounds of Am from which the hull is built are copies of like elements' compounds, so a missing competing phase is likelier than usual.", "A partly filled 5f shell has several states in r²SCAN, and a calculation can end in one that is up to 0.1 eV per atom above the lowest, with another gap and another ranking of the magnetic orders. In our tests against measurement, r²SCAN bound trivalent americium too weakly, by about 0.8 eV for each Am atom, and tetravalent by 0.4. So it can make americium divalent where it really isn't.", "The moments on americium are the spins alone, without the orbital moment. In trivalent americium, the usual kind, the orbital moment cancels the spin, so americium may really have no moment.", "r²SCAN puts the filled 5f levels of americium too high and the empty ones too low, so the real gap may be much wider than r²SCAN's, as it was by 1.5 to 2 eV in our tests of three dioxides."], "caution": "Some of these results are doubtful; see the notes after them.", "values": {"magnetic_order": "ferromagnetic", "kind_of_order_is_decided_in_this_method": true, "net_moment_μB_per_formula_unit": 18.0, "magnetisation_T": 1.33, "site_moments_μB": {"Am1": 5.42, "Am2": 5.45, "Am3": 5.25, "O1": -0.03, "O6": -0.08, "O7": -0.09}, "with_spin_orbit": {"sizes_of_spin_moments_μB": {"Am": {"from": 5.06, "to": 5.27}}, "net_spin_moment_μB_per_formula_unit": 17.51}, "without_it_on_the_same_k_points": {"sizes_of_spin_moments_μB": {"Am": {"from": 5.25, "to": 5.45}}, "net_spin_moment_μB_per_formula_unit": 18.0}, "list_of_orders": [{"order": "parallel spins", "energy_meV_per_magnetic_atom": 0}, {"order": "spins opposed in none of the Am1–Am3 pairs at 3.64 Å, none of the Am2–Am3 pairs at 3.65 Å, none of the Am1–Am1 pairs at 3.79 Å and all of the Am1–Am3 pairs at 3.83 Å", "energy_meV_per_magnetic_atom": 1.4}, {"order": "spins opposed in none of the Am1–Am3 pairs at 3.64 Å, none of the Am2–Am3 pairs at 3.65 Å, all of the Am1–Am1 pairs at 3.79 Å and all of the Am1–Am3 pairs at 3.83 Å", "energy_meV_per_magnetic_atom": 1.8}, {"order": "spins opposed in all of the Am1–Am3 pairs at 3.64 Å, none of the Am2–Am3 pairs at 3.65 Å, none of the Am1–Am1 pairs at 3.79 Å and none of the Am1–Am3 pairs at 3.83 Å", "energy_meV_per_magnetic_atom": 5.8}]}, "structure": {"cell": {"a": 6.61, "b": 6.504, "c": 7.736, "alpha": 72.75, "beta": 89.95, "gamma": 82.11}, "sites": [["Am", "2i", 0.2488, 0.4871, 0.3797], ["Am", "2i", 0.2599, 0.4725, 0.8802], ["Am", "2i", 0.463, 0.9955, 0.2528], ["Sb", "1a", 0, 0, 0], ["Sb", "1b", 0, 0, 0.5], ["O", "2i", 0.073, 0.6717, 0.6054], ["O", "2i", 0.0763, 0.678, 0.0554], ["O", "2i", 0.0869, 0.9431, 0.2651], ["O", "2i", 0.2797, 0.0649, 0.5148], ["O", "2i", 0.282, 0.0643, 0.954], ["O", "2i", 0.4375, 0.3551, 0.1647], ["O", "2i", 0.453, 0.3646, 0.6565]], "relaxed_in": "r²SCAN", "starting_structure": "a guess, made by putting other elements into another crystal's structure, with its cell estimated from like compounds, by learned potentials and a fit to DFT's volumes"}, "ground_state": {"method": "r²SCAN", "program": "dft", "energy_above_hull_meV_per_atom": 8}, "notes_on_the_results": {"notes": ["By their coarse meshes of k-points, the list's energies can be several meV off.", "The crystal lies 8 meV per atom above another structure of this formula, one built by analogy with a form of Sm₃SbO₇, in space group Cmcm.", "This is the lowest state found from 44 collinear starts. The list's distances and energies, per Am, are from rougher runs with fewer k-points, on the structure relaxed from parallel spins. With the two compared states relaxed and with the full k-points, the best other state of short period (spins opposed in none of the Am1–Am3 pairs at 3.64 Å, all of Am2–Am3 at 3.65 Å, none of Am1–Am1 at 3.79 Å and all of Am1–Am3 at 3.83 Å) lies 1.5 meV per Am higher. An order that turns over less often, as with two layers up and two down, or unevenly, as with one spin in four, lies closer to parallel spins, at +1.4 meV per Am with the full k-points, but isn't counted as the best other state. The list leaves out further states, from +1.8 up."]}}